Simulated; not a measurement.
{"title": "Sb dissolved in Nb₄N₃", "series": ["Guests in Nb₄N₃, between the sites", "Guests in Nb₄N₃, on the N site", "Guests in Nb₄N₃, on the Nb site", "Sb in conducting nitrides, between the sites", "Sb in conducting nitrides, on a metal's site", "Sb in conducting nitrides, on a non-metal's site"], "method": "Plane-wave PAW DFT in our DFT code, in a neutral periodic cell of the ideal crystal, of fixed size, at 0 K, with no zero-point energy or spin–orbit coupling. The learned potentials PET-MAD-S 1.6 and PET-OMat-S 1.0 proposed starting structures, and give none of the values. r²SCAN relaxed them with quicker settings: a 2×2×2 k-mesh, a smearing of 0.2 eV, coarser grids, larger cores for a host's late metals, and plane waves that fade out around 390 eV. r²SCAN's energies are single points at those structures, on a 6×6×6 mesh (interpolated from a coarser one) with that cutoff at 510 eV and a search for lower electronic and magnetic states, and are extrapolated from a smearing of 0.1 eV to none. PBEsol, RPBE and optB86b-vdW gave single points on the coarse mesh, with spin only where r²SCAN has moments and with those structures stretched to each one's own lattice, and take r²SCAN's correction for the mesh.", "definitions": "A solution energy is that of putting one guest atom in the crystal, and is positive where that costs energy. The guest comes from rhombohedral Sb. A removed host atom goes to a reservoir at either of two limits. Each is where the host meets that pure element (body-centred cubic Nb; N₂ gas) or, if that comes first, where the other element's vacancies cost nothing. Each method has its own limits, which are named as in r²SCAN. These are outer bounds, which ignore antisites, the host's other compounds and any that the guest would form. A relaxation volume is by how much the defect would swell the crystal at a fixed shape (which the bulk modulus also assumes), from the cell's pressure. The strain energy is roughly what that swelling would take off the solution energy, and hasn't been taken off. A route's highest saddle includes the making of any vacancy, and so is its activation energy in equilibrium, along its easiest direction. Routes and sites that aren't listed aren't compared, and may be lower.", "known_errors": "These solution energies haven't been checked against measurements. Interstitials' barriers in compounds haven't been checked against measurements. In compounds, activation energies were on average 51% off the measured ones, and 9 of 10 were too high. That misses our mark for the values. In tests, a final mesh 1.6 times as dense moved 9 solution energies by 0.03 eV on average (0.9% of their size, and 0.06 eV at most). Cells of twice the size moved 15 solution energies by 0.05 eV on average (1.4% of their size, and 0.19 eV at most). VASP in our DFT code's place moved 9 solution energies by 0.01 eV on average (0.3% of their size, and 0.03 eV at most).", "doubts": ["Some of these results are doubtful; see the notes after them."], "host": {"name": "Nb₄N₃", "structure": "Nb₄N₃ type, which is rock salt with ordered vacancies on a quarter of the nitrogen sites", "space_group": "I4/mmm (139)", "r²SCAN lattice constants, Å": [4.396, 4.396, 8.615], "r²SCAN bulk modulus, GPa": 299, "supercell": "112 sites, at least 12.31 Å from their images", "formation energy, eV per atom": {"r²SCAN": -1.13, "PBEsol": -1.17, "RPBE": -0.84, "optB86b-vdW": -1.16}, "r²SCAN mean Bader charges, e": {"Nb": 1.36, "N": -1.82}, "r²SCAN chemical potentials, in eV from the pure elements'": {"Nb-rich (where N vacancies cost nothing)": {"Nb": -0.1, "N": -2.51}, "N-rich (where Nb vacancies cost nothing)": {"Nb": -1.73, "N": -0.34}}}, "sites": {"on the Nb site": {"solution energy, eV": {"against pure Nb": {"r²SCAN": 4.96, "PBEsol": 4.92, "RPBE": 4.6, "optB86b-vdW": 4.81}, "Nb-rich (where N vacancies cost nothing)": {"r²SCAN": 4.86, "PBEsol": 4.9, "RPBE": 4.52, "optB86b-vdW": 4.8}, "N-rich (where Nb vacancies cost nothing)": {"r²SCAN": 3.23, "PBEsol": 2.87, "RPBE": 3.15, "optB86b-vdW": 2.79}}, "agreement": "r²SCAN, PBEsol, RPBE and optB86b-vdW put its value against pure Nb from 4.60 to 4.96 eV, a spread of 7% of r²SCAN's value.", "in r²SCAN": {"guest's nearest atoms' distances, Å": {"Nb": [2.62, 2.62, 2.62, 2.62, 3.01, 3.36, 3.36, 3.36, 3.36], "N": [2.62, 2.62, 2.62, 2.62, 3.29, 3.29, 3.29, 3.29, 3.37]}, "guest's Bader charge, e": -0.12, "guest's Bader volume, Å³": 19.1, "guest's moment, μB": 0.0, "relaxation volume, Å³": 9.5, "those distances in the perfect crystal, Å": {"N": [2.2, 2.2, 2.2, 2.2, 2.23]}, "guest's distance from the site, Å": 1.1, "largest move of a host atom, Å": 0.23, "strain energy of the fixed cell, eV": 0.06, "atoms around the guest (x y z from it, Å)": "Nb -2.42 0.00 -0.99; Nb 0.00 2.42 -0.99; Nb 2.42 0.00 -0.99; Nb 0.00 -2.42 -0.99; N -2.32 0.00 1.23; N 0.00 -2.32 1.23; N 2.32 0.00 1.23; N 0.00 2.32 1.23; Nb 0.00 0.00 -3.01; N 2.22 2.22 -0.98; N -2.22 2.22 -0.98; N -2.22 -2.22 -0.98; N 2.22 -2.22 -0.98; Nb -2.20 -2.20 1.26; Nb 2.20 -2.20 1.26; Nb -2.20 2.20 1.26; Nb 2.20 2.20 1.26; N 0.00 0.00 3.37", "each Wyckoff site's energy over the lowest, with the quicker settings, eV": [["4c", 0.27], ["4e", 0.0]]}}, "on the N site": {"solution energy, eV": {"against pure N": {"r²SCAN": 9.26, "PBEsol": 9.27, "RPBE": 8.37, "optB86b-vdW": 9.15}, "Nb-rich (where N vacancies cost nothing)": {"r²SCAN": 6.75, "PBEsol": 6.55, "RPBE": 6.51, "optB86b-vdW": 6.47}, "N-rich (where Nb vacancies cost nothing)": {"r²SCAN": 8.92, "PBEsol": 9.27, "RPBE": 8.34, "optB86b-vdW": 9.15}}, "agreement": "r²SCAN, PBEsol, RPBE and optB86b-vdW put its value against pure N from 8.37 to 9.27 eV, a spread of 10% of r²SCAN's value.", "in r²SCAN": {"guest's nearest atoms' distances, Å": {"Nb": [2.51, 2.51, 2.51, 2.51, 2.57, 2.57], "N": [3.09, 3.1, 3.1, 3.1, 3.1, 3.1, 3.1, 3.1]}, "guest's Bader charge, e": -1.02, "guest's Bader volume, Å³": 20.2, "guest's moment, μB": 0.0, "relaxation volume, Å³": 21.9, "those distances in the perfect crystal, Å": {"Nb": [2.2, 2.2, 2.2, 2.2, 2.23, 2.23]}, "guest's distance from the site, Å": 0.0, "largest move of a host atom, Å": 0.34, "strain energy of the fixed cell, eV": 0.34, "atoms around the guest (x y z from it, Å)": "Nb -2.51 0.00 0.00; Nb 0.01 2.51 0.00; Nb 0.00 -2.51 0.00; Nb 2.51 0.00 0.00; Nb 0.00 0.00 -2.57; Nb 0.00 0.00 2.57; N -2.22 0.00 -2.16; N 0.00 2.22 -2.16; N 0.00 2.22 2.16; N -2.22 0.00 2.17; N 0.00 -2.22 2.16; N 0.00 -2.22 -2.16; N 2.22 0.00 -2.16; N 2.22 0.00 2.16", "each Wyckoff site's energy over the lowest, with the quicker settings, eV": [["2a", 0.0], ["4d", 1.08]]}}, "added, as an interstitial": {"solution energy, eV": {"r²SCAN": 7.09, "PBEsol": 6.79, "RPBE": 6.81, "optB86b-vdW": 6.7}, "agreement": "r²SCAN, PBEsol, RPBE and optB86b-vdW put it from 6.70 to 7.09 eV, a spread of 6% of r²SCAN's value.", "in r²SCAN": {"form": "The guest lies off the sites, 2.08 Å from the nearest.", "guest's nearest atoms' distances, Å": {"Nb": [2.52, 2.52, 2.56, 2.56, 2.56, 2.57], "N": [3.08, 3.08, 3.09, 3.1, 3.1, 3.11, 3.11, 3.12, 3.14, 3.14, 3.14, 3.14]}, "guest's Bader charge, e": -0.67, "guest's Bader volume, Å³": 19.0, "guest's moment, μB": 0.0, "relaxation volume, Å³": 22.4, "atoms around the guest (x y z from it, Å)": "Nb -0.07 -0.13 -2.51; Nb 0.03 0.14 2.51; Nb 2.56 0.00 -0.01; Nb -2.56 0.00 0.01; Nb 0.00 -2.56 0.02; Nb 0.00 2.57 -0.02; N 2.18 0.00 -2.18; N 0.00 -2.18 2.19; N 0.00 2.18 -2.19; N -2.20 0.00 2.18; N 2.22 0.00 2.16; N -2.24 0.00 -2.16; N 0.00 -2.26 -2.14; N 0.00 2.26 2.14; N 2.22 -2.22 0.00; N 2.22 2.22 0.01; N -2.22 -2.22 -0.01; N -2.22 2.22 0.00", "strain energy of the fixed cell, eV": 0.35}}}, "compared": {"Nb-rich (where N vacancies cost nothing)": {"lowest of these sites": {"r²SCAN": "Nb site", "PBEsol": "Nb site", "RPBE": "Nb site", "optB86b-vdW": "Nb site"}, "each route's highest saddle over the guest on its lowest site, or in a pair with a vacancy where that lies lower, eV": {"as an interstitial": {"r²SCAN": 6.14, "PBEsol": 5.75, "RPBE": 5.85, "optB86b-vdW": 5.7}, "by Nb vacancies": {"r²SCAN": 4.71, "PBEsol": 5.08, "RPBE": 4.19, "optB86b-vdW": 4.93}}, "such a pair's depth under the lowest site, with its vacancy paid for and with no clusters, eV": {"on Nb sites": {"r²SCAN": 0.12, "PBEsol": -0.51, "RPBE": 0.09, "optB86b-vdW": -0.37}}, "lowest of these routes": {"r²SCAN": "by Nb vacancies", "PBEsol": "by Nb vacancies", "RPBE": "by Nb vacancies", "optB86b-vdW": "by Nb vacancies"}}, "N-rich (where Nb vacancies cost nothing)": {"lowest of these sites": {"r²SCAN": "Nb site", "PBEsol": "Nb site", "RPBE": "Nb site", "optB86b-vdW": "Nb site"}, "each route's highest saddle over the guest on its lowest site, or in a pair with a vacancy where that lies lower, eV": {"as an interstitial": {"r²SCAN": 9.4, "PBEsol": 9.3, "RPBE": 8.6, "optB86b-vdW": 9.35}, "by Nb vacancies": {"r²SCAN": 4.71, "PBEsol": 4.57, "RPBE": 4.19, "optB86b-vdW": 4.56}}, "such a pair's depth under the lowest site, with its vacancy paid for and with no clusters, eV": {"on Nb sites": {"r²SCAN": 1.75, "PBEsol": 1.52, "RPBE": 1.46, "optB86b-vdW": 1.64}}, "lowest of these routes": {"r²SCAN": "by Nb vacancies", "PBEsol": "by Nb vacancies", "RPBE": "by Nb vacancies", "optB86b-vdW": "by Nb vacancies"}}}, "notes_on_the_results": {"doubts": ["The route by Nb vacancies has doubts, which its own record lists."]}, "run_times": ["r²SCAN relaxation of the perfect supercell, in our DFT code (112 atoms): 61 s on 16 vCPUs (AMD EPYC).", "r²SCAN single points at the full cutoff, on the fine mesh with a search for lower electronic states, and on the coarse mesh, in our DFT code (112 atoms): 877 s on 16 vCPUs (AMD EPYC).", "single points in PBEsol, RPBE, optB86b-vdW, in our DFT code (112 atoms): 143 s on 8 vCPUs (AMD EPYC).", "relaxations of a reference crystal or molecule in each functional, in our DFT code, 8 runs (1 to 7 atoms): 7 to 106 s each on 8 vCPUs (AMD EPYC).", "a search for single sites' forms with the learned potential PET-OMat-S 1.0, which only proposes structures, 2 runs (112 atoms): 183 to 211 s each on 4 vCPUs (AMD EPYC).", "r²SCAN relaxations of one site, in our DFT code, 2 runs (112 atoms): 233 to 413 s each on 8 vCPUs (AMD EPYC 9755).", "r²SCAN single points at the full cutoff, on the fine mesh with a search for lower electronic states, and on the coarse mesh, in our DFT code, 5 runs (112 to 113 atoms): 40 to 59 s each on one H100.", "single points in PBEsol, RPBE, optB86b-vdW, in our DFT code, 3 runs (112 to 113 atoms): 10 to 29 s each on one H100.", "a search for forms and paths with the learned potential PET-OMat-S 1.0, which only proposes structures, 2 runs (113 atoms): 1,014 to 1,912 s each on 8 vCPUs (AMD EPYC, Intel Xeon).", "a stretch of the search for the lowest path, which is many r²SCAN relaxations and elastic bands, in our DFT code, 3 runs (113 atoms): 364 to 854 s each on one H100.", "a search for forms and paths with the learned potential PET-MAD-S 1.6, which only proposes structures (113 atoms): 9,403 s on 8 vCPUs (AMD EPYC)."]}